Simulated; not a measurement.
{"formula": "LiBaBiCl6", "space_group": "P312", "property": "refractive index and optical absorption", "method": {"name": "r²SCAN with spin–orbit coupling, by independent particles, with the shift that would give HSE06's gap without the coupling, and without excitons, local fields or phonons", "program": "dft", "known_error": "In our tests it missed 15 measured gaps of compounds of Tl, Pb or Bi by 0.4 eV on average, mostly too low, and eight refractive indices were 4% too high."}, "notes": ["Each transition is smeared by 0.1 eV, which limits how well an onset is placed.", "The remaining notes are on the crystal's structure and ground state.", "Without spin–orbit coupling, the gap in r²SCAN+rVV10 of a compound of Pb, Bi or Po can be far wider than the real one, as it is in PbTe and Bi₂Te₃.", "With spin–orbit coupling a gap in r²SCAN+rVV10 is usually too narrow, so it needn't be nearer the real one than the gap without."], "values": {"refractive_index_at_long_wavelengths": 1.88, "electronic_permittivity": 3.54, "refractive_index_at_589_nm": 1.95, "refractive_index_at_589_nm_by_polarisation": {"across c": 1.96, "along c": 1.93}, "birefringence_at_long_wavelengths": 0.024, "birefringence_at_589_nm": 0.028, "abbe_number": 16, "onset_of_direct_absorption_at_1_per_μm_eV": 3.73, "onset_above_band_gap_eV": 0.01, "onset_of_direct_absorption_at_10_per_μm_eV": 3.87, "direct_absorption_at_589_nm_per_μm": 0, "efficiency_of_an_ideal_solar_cell_0.5_μm_thick_by_direct_absorption_percent": 0.5}, "structure": {"cell": {"a": 6.805, "c": 6.595}, "sites": [["Li", "1a", 0, 0, 0], ["Ba", "1d", "1/3", "2/3", 0.5], ["Bi", "1e", "2/3", "1/3", 0], ["Cl", "6l", 0.3176, 0.0255, 0.7703]], "relaxed_in": "r²SCAN+rVV10", "starting_structure": "a calculated one from the Alexandria database"}, "ground_state": {"method": "r²SCAN+rVV10", "program": "dft", "energy_above_hull_meV_per_atom": 52, "magnetic_order": "none"}, "notes_on_the_results": {"notes": ["Every transition is moved up by 0.54 eV, which without the coupling would make the least direct gap 4.92 eV, as in HSE06. The coupling narrows r²SCAN's least direct gap by 1.20 eV, to 3.18 eV, which the shift makes 3.73 eV. It narrows r²SCAN's band gap by 1.20 eV, and the same change turns the 4.91 eV in HSE06 into 3.71 eV.", "Up to 11 eV, the mean ε₂, smoothed by 0.1 eV, has peaks of 3.7 at 4.1 eV, 4.4 at 5.9 eV, 3.9 at 7.0 eV and 3.7 at 9.8 eV.", "Without the coupling, by the same functional and shift, absorption would reach 1 per μm at 4.92 eV, which is 0.01 eV above its band gap of 4.91 eV; the index at 589 nm would be 1.90; the Abbe number would be 23.7; a film's efficiency would be 0.0%."]}, "run_times": {"this_property": ["r²SCAN single point, 2 runs (9 atoms): 12 s (150 k-points) and 17 s (4×4×4 k-mesh) on 4 vCPUs (Intel Xeon).", "r²SCAN single point with band energies, 2 runs (9 atoms, 4×4×4 k-mesh): 19 s (bands at 17 k-points) and 21 s (bands at 49 k-points) on 4 vCPUs (Intel Xeon).", "HSE06 single point with band energies (9 atoms, 3×3×3 k-mesh, bands at 5 k-points): 11 s on 16 vCPUs (Intel Xeon).", "r²SCAN+SOC single point with band energies (9 atoms, 4×4×4 k-mesh, with a search for the band edges over many further k-points): 15 s on 16 vCPUs (Intel Xeon).", "r²SCAN+SOC single point with independent-particle optics (9 atoms, 81 k-points, 5,184-point k-mesh for the optics, 174 bands): 9.8 min on 16 vCPUs (Intel Xeon).", "r²SCAN single point with independent-particle optics (9 atoms, 81 k-points, 5,184-point k-mesh for the optics, 87 bands): 2.8 min on 16 vCPUs (Intel Xeon).", "r²SCAN single point with independent-particle optics (9 atoms, 80 k-points, 87 bands, k·p interpolation between the k-points): 42 s on 4 vCPUs (Intel Xeon).", "Together these used 3.6 vCPU-hours."]}}